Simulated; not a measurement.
{"formula": "TaCo4Au", "space_group": "F-43m", "property": "electric field gradients and quadrupole couplings", "method": {"name": "r²SCAN", "program": "dft", "known_error": "In our tests on 74 crystals, none a known magnet or with a U, 83 quadrupole couplings lay typically 10% from the measured ones, but small ones can be far off, and in four salts with nearly degenerate d orbitals Fe's Mössbauer splittings were mostly 1.6 to 3 times too large."}, "notes": ["The gradients are for atoms at rest. Vzz is the tensor's principal value of largest size. A coupling is the size of eQVzz/h, for the isotope's tabulated quadrupole moment Q (Stone, IAEA, INDC(NDS)-0833, 2021).", "Spin–orbit coupling is left out, which can move the gradients at and beside Ta and Au. In our tests it moved some heavy elements' by next to nothing, and Bi's in Bi₂Se₃ by over half.", "The gradients are those of the magnetic state, whose order, uneven filling of the orbitals or slight distortion can give a site a gradient or an asymmetry that the structure's symmetry forbids. Where it makes a site's atoms differ, the largest is given. An NQR line leaves out the hyperfine field of that order, which would split it.", "The remaining notes are on the crystal's structure and ground state.", "r²SCAN puts the magnetic metals Cr, Fe and Co too low in energy beside many of their compounds, so one that has been made can seem unstable, most of all where that element is among its competing phases.", "r²SCAN can give a metal moments that are too large, or that the real one lacks, and can choose the wrong order."], "values": {"sites": {"Ta": {"Vzz_1e21_V_per_m2": 0.0}, "Co": {"Vzz_1e21_V_per_m2": -4.1, "asymmetry": 0.0, "Vzz_axis": "along ⟨111⟩", "isotope": "59Co", "quadrupole_coupling_size_MHz": 41.6, "highest_NQR_line_MHz": 8.91}, "Au": {"Vzz_1e21_V_per_m2": 0.0}}}, "structure": {"cell": {"a": 6.743}, "sites": [["Ta", "4a", 0, 0, 0], ["Co", "16e", 0.6259, 0.6259, 0.6259], ["Au", "4c", 0.25, 0.25, 0.25]], "relaxed_in": "r²SCAN", "starting_structure": "a calculated one from the Alexandria database"}, "ground_state": {"method": "r²SCAN", "program": "dft", "energy_above_hull_meV_per_atom": 25, "magnetic_order": "ferromagnetic"}, "notes_on_the_results": {"notes": ["Among the atoms of Co, Vzz lies along 4 different directions.", "By Löwdin's projections, Co's d orbitals hold 7.77 electrons, and dxy + dx²−y² − (dxz + dyz)/2 − dz² is +0.03, with z along the axis of Vzz. These counts move charge from anions to cations, so they compare only between sites with like neighbours, and to about 0.03 electron. A positive imbalance makes Vzz more positive, but uneven p orbitals, which aren't counted, often outweigh it."]}, "run_times": {"this_property": ["r²SCAN single point with electric field gradients, 2 runs (6 atoms, spin-polarised): 67 s (14×14×14 k-mesh) and 97 s (17×17×17 k-mesh) on 4 vCPUs (AMD EPYC).", "r²SCAN single point (6 atoms, 11×11×11 k-mesh, spin-polarised): 87 s on 4 vCPUs (Intel Xeon).", "Together these used 17 vCPU-minutes."]}}